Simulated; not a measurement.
{"material": "IrO₂ on CdTe(110)", "family": "semiconductors under one contact", "design": {"semiconductor": "CdTe", "face": "(110)", "contact": "IrO2"}, "name": "IrO₂ on CdTe(110)", "semiconductor": "CdTe", "semiconductor_face": "(110)", "contact": "IrO2", "contact_structure": "rutile type", "contact_space_group": "P4_2/mnm", "spin": "none, so any magnetic order is left out", "terminating_element": null, "segregated_element": null, "method": "Periodic cells of alternating semiconductor and contact, each with two interfaces and its own orientation of the contact, which takes the strain. The learned potential PET-MAD chose each cell's endings and arrangement. Our DFT code then relaxed all but the semiconductor's middle in r²SCAN (PAW, 480 eV). A barrier joins r²SCAN's Fermi level to the bulk's HSE06 band edges through the electrostatic potential in that middle, with spin–orbit coupling in the valence edge. It and the interface energy are means of the cell's two interfaces. The interface energy is against the bulk semiconductor and the strained contact, whose strain energy is the learned potential's, at the chemical potentials given, which are in the middle of any range that is left free, and against the pure element for any added atoms. That with no reservoir has each cell at the potentials that favour it least, of those that the two crystals allow. A relaxation has settled once its forces are under 0.12 eV/Å and the next step promises under 0.03 eV, or once they are under 0.35 eV/Å and two steps have gained under 0.03 eV.", "check_against_measurements": {"summary": "The calculated electron barriers were compared with 84 published values, for cleanly laid metals and a few silicides on 16 semiconductors, and their difference between two semiconductors under one contact was 0.42 eV off (root mean square), or 0.38 eV without two partly finished cases. Diamond, SiC, GaN and ZnO were then set aside, as their barriers had been 0.6 to 1.2 eV off in separate checks of changing the contact, and on the other eleven it was 0.30 eV off, against 0.58 eV for predicting none, with barriers that were 0.16 eV too low on average, and nearly 0.4 eV on ZnS, ZnTe and CdTe. The difference between two contacts on one III–V crystal was worse than predicting none, and so was that between two nitrides or other such compounds on Si or Ge. On Ge, counting a later comparison, six of the seven contacts that were calculated under 0.35 eV measure 0.49 to 0.60. The ordered alloys, InAs, GaSb, AlSb, AlP, BP, BAs, BeTe, CdSe, the polar faces of CdS, compound contacts on any of these but Si and Ge, hole barriers, interface energies and the effect of changing the face are unchecked.", "properties": {"electron barrier": {"bar": "missed, with an error in a change of 0.42 eV, against a bar of 0.40 and 1.50 for predicting no change, once two partly finished cases are counted", "least_change_taken_as_resolved": "0.45 eV"}}, "failed": {"a barrier's change between two contacts on one III–V crystal": "an error in a change of 0.22 eV, against a bar of 0.40 and 0.17 for predicting no change", "a barrier's change between two nitrides or other such compounds on Si or Ge": "an error in a change of 0.36 eV, against a bar of 0.40 and 0.26 for predicting no change"}}, "notes": ["every interface is clean and at 0 K; the search lets the outer 3 to 4 Å of each crystal mix, which for a reactive metal can take up most or all of the contact, as that may be only 11 Å thick", "the search is short and can miss the lowest arrangement, and the barriers have no image lowering or band bending", "the k-mesh is shifted to leave out the zone's centre, so states at a band's very edge aren't sampled; a negative barrier means that the Fermi level lies in the band, and its size is rough", "VASP supplied the band edges' small steps from the k-mesh to the true extrema, and the spin–orbit shift"], "caution": "Some of these results are doubtful; see the notes after them.", "electron_barrier_eV": 0.61, "hole_barrier_eV": 0.63, "hse06_band_gap_eV": 1.24, "interface_energy_J_per_m2": -0.13, "interface_energy_with_no_reservoir_J_per_m2": 0.88, "values_are": "means over the cells", "cells_without_a_result": 0, "barrier_standard_error_eV": 0.37, "barrier_standard_error_is": "from these cells' scatter", "chemical_potentials_against_the_elements_eV": {"Cd": -0.57, "Te": -0.57, "Ir": -1.42, "O": -0.71}, "cells": [{"contact_face": "(110)", "contact_strains_percent": [3.4, -2.2], "area_angstrom2": 60.9, "formula": "Cd26Ir24O54Te20", "electron_barrier_eV": 1.1, "hole_barrier_eV": 0.14, "interface_energy_J_per_m2": -0.24, "depth_of_the_deepest_atom_whose_bonding_differs_from_the_bulks_angstrom": 4.5, "k_mesh": [4, 4, 1], "largest_force_eV_per_angstrom": 0.072, "relaxation_settled": true, "thickest_mixed_layer_angstrom": 0.0, "contact_atoms": 78, "contact_atoms_over_3.6_angstrom_from_the_semiconductors": 42, "structure_from_the_learned_potential": {"lattice_angstrom": [[0.0, 6.561, 0.0], [-9.278, 0.0, 0.0], [-2.301, -0.126, 38.111]], "species": ["O", "O", "O", "Ir", "O", "O", "O", "Ir", "Ir", "Ir", "Ir", "Ir", "O", "O", "O", "O", "O", "O", "O", "O", "O", "Cd", "Cd", "Cd", "Cd", "Cd", "Te", "Te", "Te", "Te", "Cd", "Cd", "Te", "Te", "Cd", "Cd", "Te", "Te", "Cd", "Cd", "Te", "Te", "Cd", "Cd", "Te", "Te", "Cd", "Cd", "Te", "Te", "Cd", "Cd", "Te", "Te", "Cd", "Cd", "Cd", "Cd", "Te", "Te", "Te", "Te", "Cd", "Cd", "Cd", "Cd", "Cd", "O", "O", "O", "O", "O", "O", "O", "O", "O", "Ir", "Ir", "Ir", "Ir", "Ir", "O", "O", "O", "Ir", "O", "O", "O", "O", "O", "O", "O", "O", "O", "Ir", "Ir", "Ir", "O", "O", "O", "Ir", "Ir", "Ir", "O", "O", "O", "O", "O", "O", "O", "O", "O", "Ir", "Ir", "Ir", "O", "O", "O", "Ir", "Ir", "Ir", "O", "O", "O"], "cartesian_positions_angstrom": [[-7.682, 1.698, -14.401], [-1.566, 1.698, -14.4], [-4.624, 1.695, -14.335], [-9.262, 1.704, -13.228], [-9.264, 6.276, -13.086], [-6.176, 6.261, -13.058], [-3.073, 6.26, -13.057], [-6.179, 1.683, -13.094], [-3.068, 1.682, -13.093], [-7.72, 4.995, -13.073], [-1.528, 4.994, -13.074], [-4.624, 5.006, -13.062], [-9.263, 3.71, -13.117], [-6.17, 3.7, -12.969], [-3.078, 3.699, -12.97], [-7.824, 1.703, -11.888], [-1.42, 1.698, -11.882], [-4.625, 1.714, -11.768], [-7.834, 4.946, -11.089], [-1.415, 4.936, -11.089], [-4.624, 4.997, -11.033], [-9.262, 3.224, -10.542], [-6.187, 3.598, -10.438], [-9.276, 6.581, -10.397], [-3.066, 3.592, -10.442], [-4.633, 6.907, -9.901], [-7.079, 1.558, -8.848], [-2.198, 1.553, -8.842], [-4.641, 5.098, -7.136], [-0.002, 5.11, -7.144], [-2.302, 3.544, -6.722], [-6.979, 3.546, -6.721], [-2.32, 1.64, -4.639], [-6.959, 1.64, -4.639], [0.0, 0.0, -4.639], [-4.639, 0.0, -4.639], [0.0, 4.92, -2.32], [-4.639, 4.92, -2.32], [-6.959, 3.28, -2.32], [-2.32, 3.28, -2.32], [-6.959, 1.64, 0.0], [-2.32, 1.64, 0.0], [-4.639, 0.0, 0.0], [0.0, 0.0, 0.0], [-4.639, 4.92, 2.32], [0.0, 4.92, 2.32], [-2.32, 3.28, 2.32], [-6.959, 3.28, 2.32], [-2.32, 1.64, 4.639], [-6.959, 1.64, 4.639], [0.0, 0.0, 4.639], [-4.639, 0.0, 4.639], [-0.004, 4.837, 6.856], [-4.635, 4.838, 6.856], [-6.957, 3.201, 7.064], [-2.319, 3.174, 7.084], [-0.019, 0.11, 8.991], [-4.63, 0.107, 8.995], [-6.963, 1.67, 9.467], [-2.324, 1.673, 9.494], [-4.515, 4.711, 11.142], [-0.111, 4.721, 11.151], [-6.94, 3.506, 12.214], [-2.301, 3.179, 12.717], [-8.49, 0.189, 12.747], [-5.368, 0.186, 12.75], [-2.287, 6.38, 12.857], [-6.93, 1.591, 13.339], [-3.718, 1.532, 13.395], [-0.86, 1.54, 13.396], [-6.931, 4.875, 14.07], [-3.716, 4.858, 14.181], [-0.856, 4.861, 14.188], [-5.38, 0.295, 15.278], [-8.473, 0.297, 15.28], [-2.287, 0.307, 15.43], [-6.927, 1.602, 15.365], [-3.831, 1.59, 15.379], [-0.744, 1.591, 15.378], [-5.371, 4.838, 15.397], [-8.483, 4.84, 15.4], [-5.374, 2.856, 15.358], [-8.478, 2.858, 15.36], [-2.288, 2.873, 15.388], [-2.287, 4.86, 15.536], [-6.927, 4.85, 16.637], [-3.869, 4.852, 16.704], [-0.709, 4.852, 16.705], [-6.927, 1.577, 17.339], [-0.729, 1.59, 17.347], [-3.848, 1.59, 17.348], [-5.386, 6.136, 18.609], [-8.468, 6.135, 18.608], [-2.288, 6.13, 18.604], [-6.926, 4.856, 18.603], [-0.732, 4.858, 18.636], [-3.842, 4.858, 18.635], [-5.386, 3.577, 18.616], [-8.466, 3.577, 18.616], [-2.287, 3.585, 18.614], [-5.383, 1.577, 18.592], [-8.469, 1.577, 18.591], [-2.287, 1.58, 18.583], [-6.926, 1.573, 19.848], [-0.743, 1.574, 19.827], [-3.832, 1.574, 19.827], [-6.926, 4.858, 20.567], [-0.742, 4.86, 20.589], [-3.831, 4.86, 20.588], [-5.385, 2.854, 21.796], [-8.466, 2.854, 21.795], [-2.287, 2.849, 21.802], [-6.925, 1.575, 21.81], [-0.731, 1.576, 21.778], [-3.841, 1.576, 21.779], [-5.384, 0.296, 21.8], [-8.465, 0.296, 21.8], [-2.285, 0.304, 21.804], [-5.382, 4.856, 21.826], [-8.468, 4.856, 21.826], [-2.286, 4.859, 21.835], [-6.925, 4.85, 23.077], [-0.726, 4.862, 23.07], [-3.846, 4.862, 23.069]]}, "structure_relaxed_in_r2scan": {"lattice_angstrom": [[0.0, 6.561, 0.0], [-9.278, 0.0, 0.0], [-2.301, -0.158, 38.104]], "species": ["O", "O", "O", "Ir", "O", "O", "O", "Ir", "Ir", "Ir", "Ir", "Ir", "O", "O", "O", "O", "O", "O", "O", "O", "O", "Cd", "Cd", "Cd", "Cd", "Cd", "Te", "Te", "Te", "Te", "Cd", "Cd", "Te", "Te", "Cd", "Cd", "Te", "Te", "Cd", "Cd", "Te", "Te", "Cd", "Cd", "Te", "Te", "Cd", "Cd", "Te", "Te", "Cd", "Cd", "Te", "Te", "Cd", "Cd", "Cd", "Cd", "Te", "Te", "Te", "Te", "Cd", "Cd", "Cd", "Cd", "Cd", "O", "O", "O", "O", "O", "O", "O", "O", "O", "Ir", "Ir", "Ir", "Ir", "Ir", "O", "O", "O", "Ir", "O", "O", "O", "O", "O", "O", "O", "O", "O", "Ir", "Ir", "Ir", "O", "O", "O", "Ir", "Ir", "Ir", "O", "O", "O", "O", "O", "O", "O", "O", "O", "Ir", "Ir", "Ir", "O", "O", "O", "Ir", "Ir", "Ir", "O", "O", "O"], "cartesian_positions_angstrom": [[-7.691, 1.725, -14.398], [-1.558, 1.724, -14.397], [-4.624, 1.715, -14.339], [-9.264, 1.737, -13.218], [-9.264, 6.306, -13.079], [-6.181, 6.295, -13.054], [-3.068, 6.294, -13.053], [-6.179, 1.719, -13.114], [-3.07, 1.718, -13.113], [-7.72, 5.027, -13.086], [-1.53, 5.026, -13.086], [-4.625, 5.035, -13.072], [-9.264, 3.749, -13.162], [-6.167, 3.737, -13.04], [-3.082, 3.736, -13.039], [-7.79, 1.757, -11.917], [-1.456, 1.755, -11.913], [-4.626, 1.754, -11.8], [-7.835, 4.931, -11.083], [-1.418, 4.927, -11.083], [-4.626, 4.994, -11.034], [-9.264, 3.223, -10.521], [-6.194, 3.599, -10.444], [-9.271, 6.521, -10.336], [-3.06, 3.597, -10.444], [-4.632, 6.922, -9.954], [-7.081, 1.532, -8.867], [-2.191, 1.528, -8.863], [-4.639, 5.066, -7.146], [0.0, 5.082, -7.137], [-2.307, 3.52, -6.724], [-6.971, 3.521, -6.722], [-2.32, 1.64, -4.639], [-6.959, 1.64, -4.639], [0.0, 0.0, -4.639], [-4.639, 0.0, -4.639], [0.0, 4.92, -2.32], [-4.639, 4.92, -2.32], [-6.959, 3.28, -2.32], [-2.32, 3.28, -2.32], [-6.959, 1.64, 0.0], [-2.32, 1.64, 0.0], [-4.639, 0.0, 0.0], [0.0, 0.0, 0.0], [-4.639, 4.92, 2.32], [0.0, 4.92, 2.32], [-2.32, 3.28, 2.32], [-6.959, 3.28, 2.32], [-2.32, 1.64, 4.639], [-6.959, 1.64, 4.639], [0.0, 0.0, 4.639], [-4.639, 0.0, 4.639], [0.003, 4.824, 6.858], [-4.64, 4.826, 6.859], [-6.957, 3.18, 7.069], [-2.319, 3.18, 7.068], [-0.013, 0.08, 8.989], [-4.626, 0.079, 8.994], [-6.958, 1.629, 9.48], [-2.318, 1.644, 9.474], [-4.506, 4.676, 11.158], [-0.113, 4.684, 11.166], [-6.942, 3.508, 12.261], [-2.3, 3.118, 12.658], [-8.498, 0.186, 12.747], [-5.362, 0.183, 12.747], [-2.289, 6.374, 12.828], [-6.93, 1.579, 13.338], [-3.721, 1.514, 13.387], [-0.86, 1.52, 13.388], [-6.928, 4.897, 14.104], [-3.754, 4.896, 14.212], [-0.815, 4.899, 14.219], [-5.384, 0.317, 15.34], [-8.469, 0.318, 15.341], [-2.288, 0.33, 15.463], [-6.927, 1.615, 15.377], [-3.832, 1.606, 15.391], [-0.744, 1.608, 15.39], [-5.371, 4.858, 15.415], [-8.481, 4.86, 15.418], [-5.37, 2.874, 15.359], [-8.483, 2.875, 15.361], [-2.288, 2.888, 15.386], [-2.286, 4.879, 15.523], [-6.925, 4.855, 16.642], [-3.859, 4.864, 16.7], [-0.715, 4.865, 16.702], [-6.926, 1.598, 17.361], [-0.73, 1.61, 17.367], [-3.844, 1.61, 17.367], [-5.384, 6.148, 18.608], [-8.468, 6.148, 18.608], [-2.287, 6.147, 18.61], [-6.926, 4.869, 18.604], [-0.734, 4.871, 18.63], [-3.84, 4.871, 18.629], [-5.383, 3.593, 18.62], [-8.469, 3.593, 18.62], [-2.287, 3.599, 18.62], [-5.382, 1.589, 18.603], [-8.47, 1.589, 18.603], [-2.287, 1.595, 18.593], [-6.926, 1.587, 19.85], [-0.743, 1.587, 19.831], [-3.831, 1.587, 19.831], [-6.926, 4.863, 20.559], [-0.742, 4.864, 20.578], [-3.83, 4.864, 20.577], [-5.384, 2.861, 21.803], [-8.468, 2.861, 21.803], [-2.287, 2.86, 21.8], [-6.926, 1.582, 21.804], [-0.734, 1.584, 21.779], [-3.839, 1.584, 21.779], [-5.383, 0.306, 21.786], [-8.468, 0.306, 21.786], [-2.287, 0.312, 21.786], [-5.381, 4.863, 21.805], [-8.47, 4.863, 21.806], [-2.287, 4.868, 21.816], [-6.926, 4.869, 23.047], [-0.73, 4.882, 23.042], [-3.844, 4.882, 23.042]]}}, {"contact_face": "(100)", "contact_strains_percent": [3.8, 3.4], "area_angstrom2": 60.9, "formula": "Cd24Ir24O59Te24", "electron_barrier_eV": -0.12, "hole_barrier_eV": 1.36, "interface_energy_J_per_m2": -0.21, "rough_electron_barriers_at_the_semiconductors_upper_and_lower_faces_from_the_field_in_its_middle_eV": [-0.71, 0.48], "k_mesh": [4, 4, 1], "largest_force_eV_per_angstrom": 0.053, "relaxation_settled": true, "thickest_mixed_layer_angstrom": 1.2, "contact_atoms": 83, "contact_atoms_over_3.6_angstrom_from_the_semiconductors": 48, "structure_from_the_learned_potential": {"lattice_angstrom": [[4.639, 6.561, 0.0], [-4.639, 6.561, 0.0], [-0.371, -4.386, 41.765]], "species": ["O", "O", "O", "O", "O", "O", "O", "O", "Ir", "Ir", "Ir", "Ir", "O", "O", "O", "O", "O", "O", "O", "O", "Cd", "Cd", "Te", "Te", "O", "O", "Te", "Te", "Cd", "Cd", "Te", "Te", "Cd", "Cd", "Te", "Te", "Cd", "Cd", "Te", "Te", "Cd", "Cd", "Te", "Te", "Cd", "Cd", "Te", "Te", "Cd", "Cd", "Te", "Te", "Cd", "Cd", "Te", "Te", "Cd", "Cd", "Cd", "Te", "Te", "Cd", "Cd", "Cd", "Te", "Te", "O", "Te", "Te", "Cd", "Cd", "O", "O", "O", "O", "O", "O", "O", "O", "Ir", "Ir", "Ir", "Ir", "O", "O", "O", "O", "O", "O", "O", "O", "Ir", "Ir", "Ir", "Ir", "O", "O", "O", "O", "O", "O", "O", "O", "Ir", "Ir", "Ir", "Ir", "O", "O", "O", "O", "O", "O", "O", "O", "Ir", "Ir", "Ir", "Ir", "O", "O", "O", "O", "O", "O", "O", "O", "Ir", "Ir", "Ir", "Ir"], "cartesian_positions_angstrom": [[0.929, 6.286, -15.745], [-3.71, 6.285, -15.745], [0.914, 3.003, -15.742], [0.915, 9.564, -15.742], [-1.41, 7.925, -15.264], [3.23, 7.925, -15.264], [3.245, 4.638, -15.254], [-1.394, 4.638, -15.254], [-0.531, 6.296, -14.435], [4.108, 6.295, -14.434], [-0.558, 9.557, -14.398], [-0.558, 2.996, -14.397], [0.255, 7.934, -13.582], [0.255, 1.373, -13.582], [0.178, 11.179, -13.389], [0.177, 4.619, -13.389], [-1.838, 6.157, -12.925], [2.8, 6.157, -12.925], [-1.742, 9.675, -12.849], [-1.743, 3.115, -12.849], [1.736, 7.89, -12.033], [-2.902, 7.89, -12.033], [-1.06, 11.366, -11.76], [-1.06, 4.805, -11.76], [0.393, 12.486, -11.095], [0.392, 5.925, -11.095], [2.465, 8.29, -9.311], [-2.174, 8.29, -9.311], [-4.471, 6.695, -9.054], [0.168, 6.695, -9.054], [-0.049, 11.462, -6.926], [-0.049, 4.902, -6.925], [-2.387, 9.855, -6.949], [-2.388, 3.295, -6.949], [-2.32, 8.201, -4.639], [2.32, 8.201, -4.639], [-4.639, 6.561, -4.639], [0.0, 6.561, -4.639], [0.0, 11.481, -2.32], [0.0, 4.92, -2.32], [-2.32, 9.841, -2.32], [-2.32, 3.28, -2.32], [-2.32, 8.201, 0.0], [2.32, 8.201, 0.0], [-4.639, 6.561, 0.0], [0.0, 6.561, 0.0], [0.0, 11.481, 2.32], [0.0, 4.92, 2.32], [-2.32, 9.841, 2.32], [-2.32, 3.28, 2.32], [-2.32, 8.201, 4.639], [2.32, 8.201, 4.639], [-4.639, 6.561, 4.639], [0.0, 6.561, 4.639], [0.012, 11.519, 7.005], [0.021, 4.924, 7.011], [-2.286, 9.874, 6.882], [-2.309, 3.323, 6.869], [-0.05, 0.149, 9.209], [-2.293, 8.206, 9.225], [2.226, 8.227, 9.241], [-0.049, 6.5, 9.353], [-2.231, 3.755, 11.02], [-1.892, 9.888, 11.374], [0.122, 11.818, 11.699], [0.209, 4.897, 11.74], [-1.482, 8.68, 13.243], [1.111, 1.861, 14.033], [0.436, 8.508, 14.049], [-0.828, 5.093, 14.398], [-0.864, 11.844, 14.409], [0.235, 3.289, 15.008], [0.211, 0.472, 15.068], [-0.053, 7.011, 15.133], [-0.016, 9.98, 15.185], [2.008, 8.468, 15.515], [2.066, 5.199, 15.631], [-2.509, 5.161, 15.676], [-2.413, 8.432, 15.684], [1.376, 6.834, 16.616], [1.397, 10.096, 16.639], [1.429, 3.539, 16.645], [-3.204, 6.806, 16.669], [0.543, 5.174, 17.466], [0.555, 11.74, 17.489], [0.573, 8.464, 17.503], [0.598, 1.894, 17.508], [2.879, 6.814, 17.894], [-1.748, 3.536, 17.912], [-1.767, 10.118, 17.962], [-1.754, 6.796, 17.969], [-0.909, 5.168, 18.781], [-0.907, 8.46, 18.787], [-0.92, 11.746, 18.777], [-0.906, 1.895, 18.762], [-0.068, 10.105, 19.626], [-0.07, 0.26, 19.617], [-0.065, 3.528, 19.619], [-0.062, 6.815, 19.624], [-2.384, 5.17, 20.08], [-2.387, 8.456, 20.081], [2.249, 5.182, 20.077], [2.251, 8.455, 20.064], [1.407, 10.096, 20.919], [-3.234, 6.817, 20.919], [1.406, 3.535, 20.921], [1.408, 6.818, 20.92], [0.558, 11.738, 21.755], [0.558, 1.895, 21.756], [0.557, 5.177, 21.757], [0.56, 8.458, 21.756], [-1.762, 3.534, 22.221], [-1.762, 6.816, 22.22], [-1.764, 10.098, 22.222], [2.877, 6.818, 22.222], [-0.912, 5.178, 23.058], [-0.911, 8.458, 23.057], [-0.912, 11.739, 23.057], [-0.91, 1.897, 23.058], [-0.065, 10.098, 23.895], [-0.062, 0.256, 23.897], [-0.064, 3.538, 23.895], [-0.063, 6.817, 23.897], [-2.38, 5.177, 24.363], [-2.376, 8.453, 24.364], [2.26, 5.178, 24.362], [2.264, 8.454, 24.365], [1.402, 10.098, 25.199], [-3.228, 6.815, 25.206], [1.404, 3.538, 25.199], [1.412, 6.815, 25.205]]}, "structure_relaxed_in_r2scan": {"lattice_angstrom": [[4.639, 6.561, 0.0], [-4.639, 6.561, 0.0], [-0.393, -4.389, 41.762]], "species": ["O", "O", "O", "O", "O", "O", "O", "O", "Ir", "Ir", "Ir", "Ir", "O", "O", "O", "O", "O", "O", "O", "O", "Cd", "Cd", "Te", "Te", "O", "O", "Te", "Te", "Cd", "Cd", "Te", "Te", "Cd", "Cd", "Te", "Te", "Cd", "Cd", "Te", "Te", "Cd", "Cd", "Te", "Te", "Cd", "Cd", "Te", "Te", "Cd", "Cd", "Te", "Te", "Cd", "Cd", "Te", "Te", "Cd", "Cd", "Cd", "Te", "Te", "Cd", "Cd", "Cd", "Te", "Te", "O", "Te", "Te", "Cd", "Cd", "O", "O", "O", "O", "O", "O", "O", "O", "Ir", "Ir", "Ir", "Ir", "O", "O", "O", "O", "O", "O", "O", "O", "Ir", "Ir", "Ir", "Ir", "O", "O", "O", "O", "O", "O", "O", "O", "Ir", "Ir", "Ir", "Ir", "O", "O", "O", "O", "O", "O", "O", "O", "Ir", "Ir", "Ir", "Ir", "O", "O", "O", "O", "O", "O", "O", "O", "Ir", "Ir", "Ir", "Ir"], "cartesian_positions_angstrom": [[0.943, 6.294, -15.763], [-3.695, 6.294, -15.764], [0.926, 2.998, -15.759], [0.926, 9.559, -15.76], [-1.401, 7.923, -15.286], [3.238, 7.923, -15.286], [3.263, 4.641, -15.263], [-1.376, 4.64, -15.263], [-0.525, 6.298, -14.468], [4.115, 6.298, -14.468], [-0.556, 9.558, -14.432], [-0.556, 2.996, -14.432], [0.264, 7.934, -13.616], [0.264, 1.373, -13.615], [0.199, 11.18, -13.409], [0.198, 4.619, -13.409], [-1.837, 6.157, -12.937], [2.803, 6.157, -12.937], [-1.723, 9.66, -12.855], [-1.722, 3.099, -12.855], [1.742, 7.888, -12.07], [-2.897, 7.888, -12.07], [-1.042, 11.368, -11.815], [-1.042, 4.807, -11.814], [0.394, 12.489, -11.113], [0.394, 5.927, -11.113], [2.4, 8.262, -9.282], [-2.24, 8.262, -9.281], [-4.538, 6.657, -9.084], [0.101, 6.657, -9.084], [-0.044, 11.457, -6.9], [-0.044, 4.896, -6.9], [-2.377, 9.852, -6.971], [-2.377, 3.291, -6.971], [-2.32, 8.201, -4.639], [2.32, 8.201, -4.639], [-4.639, 6.561, -4.639], [0.0, 6.561, -4.639], [0.0, 11.481, -2.32], [0.0, 4.92, -2.32], [-2.32, 9.841, -2.32], [-2.32, 3.28, -2.32], [-2.32, 8.201, 0.0], [2.32, 8.201, 0.0], [-4.639, 6.561, 0.0], [0.0, 6.561, 0.0], [0.0, 11.481, 2.32], [0.0, 4.92, 2.32], [-2.32, 9.841, 2.32], [-2.32, 3.28, 2.32], [-2.32, 8.201, 4.639], [2.32, 8.201, 4.639], [-4.639, 6.561, 4.639], [0.0, 6.561, 4.639], [0.013, 11.52, 6.992], [0.02, 4.924, 6.99], [-2.288, 9.863, 6.906], [-2.312, 3.304, 6.904], [-0.035, 0.108, 9.25], [-2.28, 8.191, 9.219], [2.256, 8.229, 9.258], [-0.02, 6.488, 9.358], [-2.222, 3.729, 11.112], [-1.938, 9.843, 11.428], [0.092, 11.76, 11.691], [0.216, 4.913, 11.735], [-1.424, 8.634, 13.254], [1.139, 1.86, 14.065], [0.467, 8.506, 14.08], [-0.794, 5.1, 14.488], [-0.858, 11.851, 14.474], [0.245, 3.286, 14.984], [0.234, 0.47, 15.046], [-0.063, 7.023, 15.153], [-0.015, 9.985, 15.177], [2.013, 8.474, 15.515], [2.059, 5.204, 15.65], [-2.504, 5.165, 15.704], [-2.399, 8.442, 15.698], [1.365, 6.841, 16.633], [1.386, 10.1, 16.652], [1.414, 3.543, 16.666], [-3.214, 6.808, 16.69], [0.519, 5.177, 17.462], [0.533, 11.744, 17.486], [0.558, 8.47, 17.499], [0.581, 1.897, 17.506], [2.877, 6.812, 17.905], [-1.752, 3.545, 17.921], [-1.77, 10.124, 17.967], [-1.758, 6.798, 17.981], [-0.915, 5.171, 18.795], [-0.91, 8.462, 18.792], [-0.926, 11.747, 18.791], [-0.914, 1.899, 18.768], [-0.071, 10.105, 19.62], [-0.078, 0.264, 19.614], [-0.071, 3.532, 19.615], [-0.064, 6.819, 19.62], [-2.383, 5.176, 20.091], [-2.386, 8.459, 20.085], [2.251, 5.183, 20.087], [2.25, 8.46, 20.069], [1.407, 10.099, 20.915], [-3.236, 6.82, 20.915], [1.403, 3.537, 20.915], [1.409, 6.821, 20.917], [0.554, 11.739, 21.746], [0.553, 1.898, 21.746], [0.556, 5.179, 21.747], [0.557, 8.461, 21.744], [-1.768, 3.536, 22.221], [-1.767, 6.817, 22.22], [-1.77, 10.099, 22.222], [2.876, 6.818, 22.222], [-0.917, 5.179, 23.05], [-0.915, 8.457, 23.048], [-0.917, 11.739, 23.051], [-0.915, 1.896, 23.05], [-0.064, 10.098, 23.872], [-0.066, 0.256, 23.888], [-0.064, 3.538, 23.873], [-0.066, 6.817, 23.886], [-2.389, 5.179, 24.358], [-2.383, 8.453, 24.357], [2.25, 5.179, 24.359], [2.256, 8.454, 24.358], [1.396, 10.098, 25.177], [-3.23, 6.814, 25.193], [1.396, 3.537, 25.177], [1.408, 6.813, 25.193]]}}, {"contact_face": "(100)", "contact_strains_percent": [3.8, 3.4], "area_angstrom2": 91.3, "formula": "Cd40Ir36O87Te39", "electron_barrier_eV": 0.84, "hole_barrier_eV": 0.4, "interface_energy_J_per_m2": 0.07, "rough_electron_barriers_at_the_semiconductors_upper_and_lower_faces_from_the_field_in_its_middle_eV": [0.35, 1.33], "k_mesh": [4, 2, 1], "largest_force_eV_per_angstrom": 0.107, "relaxation_settled": true, "thickest_mixed_layer_angstrom": 1.3, "contact_atoms": 123, "contact_atoms_over_3.6_angstrom_from_the_semiconductors": 76, "structure_from_the_learned_potential": {"lattice_angstrom": [[4.639, 6.561, 0.0], [-9.278, 6.561, 0.0], [-1.88, -0.735, 43.841]], "species": ["O", "O", "O", "O", "O", "O", "O", "O", "O", "O", "O", "O", "Ir", "Ir", "Ir", "Ir", "Ir", "Ir", "O", "O", "O", "O", "O", "O", "O", "O", "O", "O", "O", "O", "Cd", "Te", "Cd", "Cd", "Te", "Cd", "Cd", "Te", "O", "O", "Te", "Te", "Te", "Cd", "Te", "Te", "Cd", "Cd", "Te", "Cd", "Te", "Te", "Te", "Cd", "Cd", "Cd", "Te", "Te", "Te", "Cd", "Cd", "Cd", "Te", "Te", "Te", "Cd", "Cd", "Cd", "Te", "Te", "Te", "Cd", "Cd", "Cd", "Te", "Te", "Te", "Cd", "Cd", "Cd", "Te", "Te", "Te", "Cd", "Cd", "Cd", "Te", "Te", "Te", "Cd", "Cd", "Cd", "Te", "Te", "Te", "Cd", "Cd", "Cd", "Cd", "Cd", "Cd", "Te", "Te", "Te", "Te", "O", "Cd", "Te", "Cd", "Cd", "Cd", "Te", "O", "O", "O", "O", "O", "O", "O", "O", "O", "O", "O", "O", "Ir", "Ir", "Ir", "Ir", "Ir", "Ir", "O", "O", "O", "O", "O", "O", "O", "O", "O", "O", "O", "O", "Ir", "Ir", "Ir", "Ir", "Ir", "Ir", "O", "O", "O", "O", "O", "O", "O", "O", "O", "O", "O", "O", "Ir", "Ir", "Ir", "Ir", "Ir", "Ir", "O", "O", "O", "O", "O", "O", "O", "O", "O", "O", "O", "O", "Ir", "Ir", "Ir", "Ir", "Ir", "Ir", "O", "O", "O", "O", "O", "O", "O", "O", "O", "O", "O", "O", "Ir", "Ir", "Ir", "Ir", "Ir", "Ir"], "cartesian_positions_angstrom": [[-0.872, 9.182, -17.498], [-2.398, 3.711, -17.497], [3.774, 5.901, -17.502], [0.667, 4.785, -17.497], [-7.067, 6.995, -17.498], [-3.947, 8.096, -17.495], [1.454, 7.57, -17.045], [-6.29, 9.724, -17.032], [-4.729, 5.382, -17.014], [-3.202, 10.816, -17.02], [-1.646, 6.439, -17.011], [-0.068, 2.039, -16.981], [-0.348, 7.788, -16.186], [-6.615, 5.589, -16.184], [-5.059, 11.065, -16.178], [-1.896, 2.35, -16.174], [1.196, 3.44, -16.171], [-3.443, 6.716, -16.162], [2.402, 4.815, -15.37], [-5.323, 7.003, -15.331], [-3.79, 12.346, -15.311], [-0.588, 3.586, -15.285], [-2.143, 8.016, -15.219], [0.895, 9.033, -15.183], [-6.186, 4.351, -14.832], [-3.035, 5.531, -14.748], [-4.748, 9.833, -14.732], [0.232, 6.654, -14.708], [2.999, 7.643, -14.634], [-7.496, 8.902, -14.512], [-1.17, 5.092, -13.791], [-5.76, 8.142, -13.777], [0.328, 0.739, -13.724], [-4.475, 4.516, -13.561], [1.406, 7.904, -13.509], [-3.152, 10.849, -13.348], [2.18, 4.491, -13.218], [-2.074, 8.171, -13.127], [-6.884, 6.812, -13.041], [-2.68, 3.125, -12.96], [-5.019, 11.995, -11.655], [0.042, 4.639, -11.332], [-5.105, 4.626, -10.9], [-2.554, 3.551, -10.777], [-2.346, 8.245, -9.561], [-6.948, 8.439, -9.502], [-0.112, 6.604, -9.208], [-4.713, 6.794, -9.167], [2.328, 8.03, -8.985], [-9.048, 6.706, -9.033], [-4.698, 4.95, -6.928], [-4.602, 11.41, -6.918], [-0.012, 4.902, -6.92], [-2.293, 9.728, -7.117], [-6.968, 9.773, -7.06], [-2.376, 3.364, -6.888], [-2.32, 8.201, -4.639], [-6.959, 8.201, -4.639], [-2.32, 1.64, -4.639], [-4.639, 6.561, -4.639], [-9.278, 6.561, -4.639], [0.0, 6.561, -4.639], [-4.639, 4.92, -2.32], [-4.639, 11.481, -2.32], [0.0, 4.92, -2.32], [-2.32, 9.841, -2.32], [-6.959, 9.841, -2.32], [-2.32, 3.28, -2.32], [-2.32, 8.201, 0.0], [-6.959, 8.201, 0.0], [-2.32, 1.64, 0.0], [-4.639, 6.561, 0.0], [-9.278, 6.561, 0.0], [0.0, 6.561, 0.0], [-4.639, 4.92, 2.32], [-4.639, 11.481, 2.32], [0.0, 4.92, 2.32], [-2.32, 9.841, 2.32], [-6.959, 9.841, 2.32], [-2.32, 3.28, 2.32], [-2.32, 8.201, 4.639], [-6.959, 8.201, 4.639], [-2.32, 1.64, 4.639], [-4.639, 6.561, 4.639], [-9.278, 6.561, 4.639], [0.0, 6.561, 4.639], [-4.682, 4.994, 7.051], [-4.632, 11.526, 7.029], [0.03, 4.928, 6.955], [-2.331, 9.857, 6.956], [-6.924, 9.863, 6.905], [-2.346, 3.406, 6.818], [2.275, 8.297, 9.064], [-2.285, 8.118, 9.236], [-6.94, 8.198, 9.245], [-0.057, 0.124, 9.353], [0.067, 6.527, 9.304], [-4.63, 6.54, 9.492], [2.267, 3.809, 10.964], [-2.268, 3.415, 11.389], [-2.204, 9.757, 11.463], [-4.484, 11.434, 11.632], [-0.041, 5.109, 11.753], [-4.66, 5.012, 11.93], [2.627, 7.57, 12.804], [-2.755, 9.089, 13.479], [-3.663, 11.318, 14.432], [-2.362, 7.503, 14.489], [-5.382, 5.921, 14.562], [-0.793, 2.652, 14.601], [0.856, 8.27, 14.697], [2.352, 3.836, 14.816], [-7.314, 6.509, 15.254], [-4.041, 7.509, 15.407], [-2.632, 3.345, 15.434], [0.604, 4.159, 15.473], [3.542, 5.136, 15.486], [-1.098, 8.432, 15.585], [-6.424, 8.998, 16.051], [-1.791, 5.779, 16.128], [-4.879, 4.566, 16.14], [-0.239, 1.231, 16.14], [1.339, 6.723, 16.152], [-3.288, 10.082, 16.177], [-7.703, 7.543, 16.887], [-3.031, 4.389, 16.936], [-4.532, 8.738, 16.97], [0.045, 5.468, 16.979], [3.135, 6.492, 16.986], [-1.489, 9.826, 17.011], [-5.832, 7.312, 17.712], [-4.261, 12.76, 17.742], [-1.207, 4.073, 17.761], [0.382, 9.538, 17.771], [1.876, 5.122, 17.796], [-2.756, 8.459, 17.829], [1.125, 2.37, 18.265], [-0.44, 6.812, 18.288], [2.676, 7.88, 18.272], [-5.066, 10.064, 18.291], [-1.95, 11.183, 18.306], [-3.523, 5.713, 18.305], [-0.71, 2.684, 19.076], [-5.352, 5.992, 19.096], [0.844, 8.165, 19.093], [2.375, 3.754, 19.099], [-3.794, 11.432, 19.102], [-2.268, 7.072, 19.117], [-7.184, 6.238, 19.929], [-2.537, 2.951, 19.924], [-5.644, 11.692, 19.916], [-4.099, 7.338, 19.936], [-0.99, 8.434, 19.927], [0.545, 4.03, 19.918], [-0.226, 1.304, 20.395], [-4.864, 4.607, 20.418], [1.32, 6.771, 20.398], [-6.41, 8.954, 20.414], [-3.318, 10.06, 20.419], [-1.77, 5.68, 20.406], [-7.674, 7.609, 21.241], [-3.029, 4.33, 21.238], [3.151, 6.513, 21.232], [-4.578, 8.708, 21.25], [-1.481, 9.805, 21.244], [0.062, 5.418, 21.233], [-4.3, 12.82, 22.071], [0.346, 9.543, 22.074], [1.889, 5.164, 22.069], [-5.844, 7.356, 22.081], [-2.743, 8.45, 22.077], [-1.201, 4.069, 22.071], [1.115, 2.432, 22.544], [-3.518, 5.714, 22.545], [2.662, 7.897, 22.538], [-5.069, 10.09, 22.552], [-1.975, 11.186, 22.548], [-0.429, 6.804, 22.54], [-0.713, 2.688, 23.376], [-5.349, 5.973, 23.38], [0.832, 8.156, 23.376], [2.377, 3.785, 23.379], [-3.805, 11.442, 23.38], [-2.256, 7.064, 23.38], [-7.18, 6.229, 24.212], [-2.542, 2.94, 24.21], [-5.639, 11.7, 24.208], [-4.085, 7.322, 24.212], [-0.997, 8.413, 24.216], [0.548, 4.035, 24.217], [-0.227, 1.307, 24.683], [-4.864, 4.588, 24.684], [1.316, 6.777, 24.684], [-6.41, 8.964, 24.683], [-3.313, 10.066, 24.69], [-1.775, 5.683, 24.691], [-7.67, 7.612, 25.516], [-3.038, 4.322, 25.519], [3.149, 6.52, 25.52], [-4.574, 8.711, 25.519], [-1.485, 9.807, 25.531], [0.058, 5.428, 25.521]]}, "structure_relaxed_in_r2scan": {"lattice_angstrom": [[4.639, 6.561, 0.0], [-9.278, 6.561, 0.0], [-1.88, -0.75, 43.823]], "species": ["O", "O", "O", "O", "O", "O", "O", "O", "O", "O", "O", "O", "Ir", "Ir", "Ir", "Ir", "Ir", "Ir", "O", "O", "O", "O", "O", "O", "O", "O", "O", "O", "O", "O", "Cd", "Te", "Cd", "Cd", "Te", "Cd", "Cd", "Te", "O", "O", "Te", "Te", "Te", "Cd", "Te", "Te", "Cd", "Cd", "Te", "Cd", "Te", "Te", "Te", "Cd", "Cd", "Cd", "Te", "Te", "Te", "Cd", "Cd", "Cd", "Te", "Te", "Te", "Cd", "Cd", "Cd", "Te", "Te", "Te", "Cd", "Cd", "Cd", "Te", "Te", "Te", "Cd", "Cd", "Cd", "Te", "Te", "Te", "Cd", "Cd", "Cd", "Te", "Te", "Te", "Cd", "Cd", "Cd", "Te", "Te", "Te", "Cd", "Cd", "Cd", "Cd", "Cd", "Cd", "Te", "Te", "Te", "Te", "O", "Cd", "Te", "Cd", "Cd", "Cd", "Te", "O", "O", "O", "O", "O", "O", "O", "O", "O", "O", "O", "O", "Ir", "Ir", "Ir", "Ir", "Ir", "Ir", "O", "O", "O", "O", "O", "O", "O", "O", "O", "O", "O", "O", "Ir", "Ir", "Ir", "Ir", "Ir", "Ir", "O", "O", "O", "O", "O", "O", "O", "O", "O", "O", "O", "O", "Ir", "Ir", "Ir", "Ir", "Ir", "Ir", "O", "O", "O", "O", "O", "O", "O", "O", "O", "O", "O", "O", "Ir", "Ir", "Ir", "Ir", "Ir", "Ir", "O", "O", "O", "O", "O", "O", "O", "O", "O", "O", "O", "O", "Ir", "Ir", "Ir", "Ir", "Ir", "Ir"], "cartesian_positions_angstrom": [[-0.871, 9.196, -17.497], [-2.398, 3.723, -17.498], [3.771, 5.916, -17.505], [0.673, 4.79, -17.507], [-7.069, 7.013, -17.493], [-3.948, 8.108, -17.495], [1.463, 7.582, -17.043], [-6.284, 9.734, -17.022], [-4.736, 5.399, -17.019], [-3.2, 10.837, -17.035], [-1.647, 6.444, -17.021], [-0.067, 2.058, -16.996], [-0.341, 7.791, -16.206], [-6.621, 5.598, -16.195], [-5.044, 11.06, -16.195], [-1.885, 2.349, -16.192], [1.2, 3.437, -16.184], [-3.438, 6.729, -16.183], [2.419, 4.814, -15.372], [-5.325, 7.017, -15.351], [-3.798, 12.376, -15.342], [-0.605, 3.622, -15.319], [-2.127, 8.02, -15.243], [0.894, 9.032, -15.191], [-6.199, 4.363, -14.836], [-3.03, 5.543, -14.77], [-4.702, 9.822, -14.778], [0.219, 6.652, -14.741], [3.021, 7.656, -14.641], [-7.514, 8.89, -14.511], [-1.167, 5.083, -13.774], [-5.786, 8.148, -13.811], [0.328, 0.71, -13.69], [-4.467, 4.503, -13.581], [1.414, 7.893, -13.536], [-3.156, 10.83, -13.336], [2.126, 4.518, -13.223], [-2.066, 8.119, -13.154], [-6.856, 6.789, -13.088], [-2.721, 3.104, -12.949], [-5.039, 11.952, -11.639], [0.028, 4.586, -11.3], [-5.139, 4.665, -10.916], [-2.601, 3.547, -10.759], [-2.327, 8.246, -9.545], [-6.938, 8.438, -9.489], [-0.114, 6.586, -9.204], [-4.701, 6.798, -9.122], [2.323, 8.018, -8.981], [-9.039, 6.708, -9.033], [-4.683, 4.945, -6.917], [-4.599, 11.412, -6.924], [-0.007, 4.895, -6.918], [-2.283, 9.736, -7.095], [-6.962, 9.775, -7.046], [-2.368, 3.355, -6.882], [-2.32, 8.201, -4.639], [-6.959, 8.201, -4.639], [-2.32, 1.64, -4.639], [-4.639, 6.561, -4.639], [-9.278, 6.561, -4.639], [0.0, 6.561, -4.639], [-4.639, 4.92, -2.32], [-4.639, 11.481, -2.32], [0.0, 4.92, -2.32], [-2.32, 9.841, -2.32], [-6.959, 9.841, -2.32], [-2.32, 3.28, -2.32], [-2.32, 8.201, 0.0], [-6.959, 8.201, 0.0], [-2.32, 1.64, 0.0], [-4.639, 6.561, 0.0], [-9.278, 6.561, 0.0], [0.0, 6.561, 0.0], [-4.639, 4.92, 2.32], [-4.639, 11.481, 2.32], [0.0, 4.92, 2.32], [-2.32, 9.841, 2.32], [-6.959, 9.841, 2.32], [-2.32, 3.28, 2.32], [-2.32, 8.201, 4.639], [-6.959, 8.201, 4.639], [-2.32, 1.64, 4.639], [-4.639, 6.561, 4.639], [-9.278, 6.561, 4.639], [0.0, 6.561, 4.639], [-4.684, 4.989, 7.056], [-4.63, 11.519, 7.035], [0.031, 4.92, 6.951], [-2.328, 9.846, 6.947], [-6.924, 9.851, 6.905], [-2.35, 3.404, 6.801], [2.273, 8.297, 9.056], [-2.281, 8.103, 9.236], [-6.948, 8.189, 9.257], [-0.068, 0.112, 9.344], [0.075, 6.514, 9.294], [-4.636, 6.533, 9.482], [2.263, 3.782, 10.989], [-2.29, 3.42, 11.365], [-2.217, 9.743, 11.458], [-4.491, 11.418, 11.631], [-0.044, 5.092, 11.742], [-4.68, 5.006, 11.931], [2.647, 7.607, 12.806], [-2.779, 9.083, 13.488], [-3.688, 11.346, 14.448], [-2.363, 7.523, 14.491], [-5.364, 5.93, 14.573], [-0.779, 2.67, 14.619], [0.85, 8.251, 14.703], [2.359, 3.83, 14.835], [-7.3, 6.499, 15.28], [-4.016, 7.498, 15.425], [-2.638, 3.329, 15.455], [0.623, 4.15, 15.487], [3.54, 5.117, 15.503], [-1.104, 8.428, 15.588], [-6.427, 9.021, 16.086], [-1.78, 5.758, 16.162], [-4.873, 4.588, 16.168], [-0.242, 1.244, 16.167], [1.336, 6.728, 16.185], [-3.28, 10.087, 16.187], [-7.705, 7.546, 16.911], [-3.025, 4.377, 16.964], [-4.53, 8.742, 16.978], [0.051, 5.45, 17.006], [3.14, 6.49, 17.004], [-1.484, 9.825, 17.021], [-5.833, 7.334, 17.717], [-4.262, 12.761, 17.756], [-1.214, 4.071, 17.772], [0.376, 9.545, 17.787], [1.888, 5.126, 17.806], [-2.75, 8.459, 17.827], [1.119, 2.376, 18.277], [-0.443, 6.806, 18.297], [2.674, 7.882, 18.284], [-5.06, 10.07, 18.298], [-1.954, 11.194, 18.301], [-3.521, 5.718, 18.31], [-0.71, 2.684, 19.083], [-5.351, 5.998, 19.09], [0.837, 8.163, 19.1], [2.38, 3.756, 19.102], [-3.794, 11.436, 19.108], [-2.268, 7.073, 19.117], [-7.181, 6.237, 19.924], [-2.54, 2.947, 19.919], [-5.634, 11.687, 19.925], [-4.094, 7.336, 19.932], [-0.99, 8.43, 19.933], [0.551, 4.027, 19.918], [-0.223, 1.304, 20.399], [-4.864, 4.606, 20.409], [1.323, 6.77, 20.399], [-6.405, 8.948, 20.413], [-3.318, 10.064, 20.424], [-1.77, 5.679, 20.406], [-7.673, 7.612, 21.239], [-3.033, 4.332, 21.234], [3.151, 6.517, 21.23], [-4.58, 8.708, 21.247], [-1.484, 9.809, 21.242], [0.06, 5.422, 21.228], [-4.3, 12.821, 22.062], [0.344, 9.547, 22.064], [1.887, 5.166, 22.058], [-5.843, 7.354, 22.072], [-2.747, 8.45, 22.069], [-1.204, 4.074, 22.063], [1.116, 2.437, 22.54], [-3.518, 5.715, 22.541], [2.658, 7.901, 22.534], [-5.07, 10.088, 22.547], [-1.98, 11.19, 22.542], [-0.43, 6.805, 22.537], [-0.713, 2.69, 23.365], [-5.35, 5.969, 23.371], [0.83, 8.156, 23.367], [2.38, 3.786, 23.368], [-3.805, 11.441, 23.372], [-2.255, 7.064, 23.373], [-7.177, 6.227, 24.203], [-2.54, 2.942, 24.196], [-5.636, 11.699, 24.199], [-4.085, 7.316, 24.202], [-0.997, 8.417, 24.205], [0.552, 4.035, 24.2], [-0.226, 1.303, 24.671], [-4.86, 4.586, 24.676], [1.317, 6.768, 24.671], [-6.408, 8.959, 24.674], [-3.303, 10.061, 24.681], [-1.769, 5.677, 24.678], [-7.673, 7.614, 25.503], [-3.035, 4.321, 25.5], [3.148, 6.521, 25.506], [-4.573, 8.709, 25.501], [-1.485, 9.81, 25.52], [0.062, 5.424, 25.506]]}}], "notes_on_the_results": {"notes": ["at electron barriers under 0.12 eV the Fermi level is inside r²SCAN's own conduction band, whose electrons may hold the barrier up", "at hole barriers under −0.04 eV the Fermi level is inside r²SCAN's own valence band, whose holes may hold the barrier up", "a negative interface energy may mean that the two crystals gain by reacting, or may come from where a free chemical potential was put in its range. The barrier is that of the arrangements found, and another search could give a different one", "the search could add or remove atoms at the chemical potentials given, as if from a reservoir, and the interface energy includes what that gained; had the two crystals been their only source, with pure elements left over, the same cells would give 0.88 J/m², or less if those elements reacted in turn", "the calculated gap is 0.2 to 0.4 eV narrower than the measured one"]}, "run_times": ["structure search with the learned potential PET-MAD, 4 runs (117 to 202 atoms): 511 to 1,302 s each on 16 vCPUs (AMD EPYC, Intel Xeon).", "r²SCAN relaxation in our DFT code, 3 runs (124 to 202 atoms): 215 to 755 s each on 16 vCPUs (AMD EPYC, Intel Xeon).", "r²SCAN single point in our DFT code (124 atoms): 582 s on 16 vCPUs (AMD EPYC).", "r²SCAN single point in our DFT code (131 atoms): 352 s on 16 vCPUs (Intel Xeon).", "r²SCAN single point in our DFT code (202 atoms): 141 s on 60 vCPUs (AMD EPYC)."]}